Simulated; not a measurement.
{"fragment": "SiCl(CH3)3", "formula": "SiC3H9Cl", "face": "W(110)", "about": "Part of a network of reactions for the thermal atomic layer deposition of W on itself. The slab was cut from the crystal at rev-vdW-DF2's lattice (a = 3.172 Å), and is 6.7 Å thick, with its lowest 50% of atoms held. In rev-vdW-DF2's tests of this slab with Cl, CO and an adatom, a finer k-mesh than the energies' moved an energy of adsorption by up to 0.04 eV (2.1%), a wider cell (where the site was the same) by 0.010 eV (0.5%), and more held layers by 0.02 eV (0.8%), where the percentages are of those energies' mean size.", "method": "Plane-wave PAW DFT. rev-vdW-DF2 made the structures and vibrations, from starts that learned potentials proposed, and r²SCAN+rVV10, optB88-vdW and RPBE are single points on those structures. optB88-vdW is close kin to rev-vdW-DF2, so their agreement shows little, and RPBE has no dispersion, so it binds large fragments too weakly. A star marks what is adsorbed. Each fragment is alone in its cell on a clean face, where a film that grows is crowded and rough. Energies are electronic, with no zero-point energy unless they say so. The slab is W64, with its lowest 32 atoms held, in a cell of 1.14 nm² by 27.5 Å, with a dipole correction. Its k-mesh is 3×3 for structures and 3×3 for energies, which are extrapolated from a Gaussian smearing of 0.2 eV. Each energy had a search for lower electronic states. rev-vdW-DF2's also tested for a magnet, and the other methods have spin only where it found one. Free molecules and solids were relaxed in rev-vdW-DF2 too, in cells and meshes of their own, and each method has one cutoff for them and the slab. Atoms count as bonded within 1.22 times the sum of their covalent radii plus 0.1 Å, and hollows of different stacking aren't told apart. Wavenumbers are with the slab held still, so by the reduced mass the stretch of a bond to one of its atoms is too low, by up to about half where that atom is much the lighter.", "search": "The learned potential PET-MAD relaxed 112 starts, which were made by bringing the free molecule down onto the face, so a form that lies behind a barrier isn't among them. It then tried 96 changes to the lowest. Another learned potential relaxed 144 more starts. DFT relaxed 5 of the proposed structures.", "known_errors": ["Against 9 binding energies of H, O and small molecules on Ru, Rh and Ir, derived from measurements, the mean absolute error was 0.33 eV (29% of the mean size) in rev-vdW-DF2, 0.49 (43%) in r²SCAN+rVV10, 0.33 (29%) in optB88-vdW and 0.29 (25%) in RPBE. In rev-vdW-DF2, all of them were too strong. RPBE's error is mostly that of NH₃ and two alkanes, which it binds too weakly or not at all. In rev-vdW-DF2, 7 differences between them of over 0.2 eV (0.61 on average) were 25% off, and 100% had the right sign. So rev-vdW-DF2 missed our pass mark (0.2 eV and 25%, with differences under 50% off and 85% right in sign). Trends between faces are barely tested. No measured case had a halogen, a precursor or a large ligand, or was on Mo or a compound.", "A random 75 early fragments were searched again, about three times as hard and from another seed. In rev-vdW-DF2 that found a state over 0.1 eV lower (3% of a mean formation energy) in 6 of them, by at most 0.8 eV. The larger ones among them had had about 50 to 65 starts on PET-MAD, where later ones have 112."], "adsorption_energy_eV": {"reaction": "SiCl(CH3)3(g) → SiCl(CH3)3*", "rev-vdW-DF2": -0.67, "r²SCAN+rVV10": -0.79, "optB88-vdW": -0.74, "RPBE": 0.22, "range": "1.01 eV, 167% of their mean size (0.12 eV without RPBE)", "signs": "differ, but only by RPBE's"}, "formation_energy_eV": {"reaction": "3 CH4(g) + SiH4(g) + HCl(g) → SiCl(CH3)3* + 4 H2(g)", "rev-vdW-DF2": -1.01, "r²SCAN+rVV10": -1.14, "optB88-vdW": -1.12, "RPBE": 0.31, "range": "1.45 eV, 162% of their mean size (0.13 eV without RPBE)", "signs": "differ, but only by RPBE's"}, "desorption": {"about": "Whole, by detailed balance with an ideal gas, assuming that every collision sticks with no barrier, on 15 sites a nm². It may react sooner. The adsorbate's atoms vibrate harmonically on a rigid slab, with imaginary modes and those under 50 cm⁻¹ raised to that, which understates the entropy of what is loosely bound.", "°C": [200, 300, 400], "rev-vdW-DF2_zero_point_change_on_adsorbing_eV": -0.0, "free_energy_of_adsorption_at_10_Pa_eV": {"rev-vdW-DF2": [0.51, 0.75, 0.98], "r²SCAN+rVV10": [0.39, 0.62, 0.85], "optB88-vdW": [0.44, 0.67, 0.9]}, "log10_rate_constant_per_s": {"rev-vdW-DF2": [9.3, 10.4, 11.1], "r²SCAN+rVV10": [8.0, 9.3, 10.2], "optB88-vdW": [8.5, 9.8, 10.6], "range": [1.3, 1.1, 0.9]}, "unbound_at_this_structure_or_too_weakly_bound_for_a_rate_in": ["RPBE"]}, "in_rev-vdW-DF2": {"bonded": "Cl to 1 W", "bonds_to_the_slab_Å": {"Cl14–W(s)": [2.66]}, "own_bonds_Å": {"C1–Si5": 1.86, "Si5–C6": 1.86, "Si5–C10": 1.87, "Si5–Cl14": 2.17}, "bader_charge_e": -0.04, "bader_charges_e": {"C1": -0.76, "Si5": 2.77, "C6": -0.76, "C10": -0.72, "Cl14": -0.76}, "work_function_eV": {"clean": 5.02, "with_it": 3.87}, "d_band_centre_of_the_bonded_atoms_when_clean_eV": 0.0, "largest_move_of_a_slab_atom_Å": 0.08, "wavenumbers_cm-1": "13 37 40 47 69 99 140 159 162 170 184 212 220 232 389 611 665 678 681 744 751 821 839 847 1233 1242 1248 1376 1383 1385 1392 1406 1412 2886 2906 2944 2967 2975 3016 3017 3018 3032", "structure_Å": "C1 0.00 0.00 3.87; H2 -0.06 -0.83 4.60; H3 0.94 0.55 4.04; H4 0.04 -0.45 2.87; Si5 -1.48 1.10 4.08; C6 -3.10 0.27 3.68; H7 -3.03 -0.33 2.75; H8 -3.92 0.99 3.56; H9 -3.36 -0.44 4.49; C10 -1.52 1.97 5.73; H11 -2.37 2.66 5.79; H12 -1.63 1.22 6.54; H13 -0.60 2.53 5.91; Cl14 -1.22 2.78 2.73; W(s) -1.27 2.49 0.08"}, "run_times": ["a search for a fragment's poses with the learned potential PET-MAD (78 atoms): 316 s on 16 vCPUs (AMD EPYC).", "relaxations with a learned potential, and not DFT (78 atoms): 26 s on one shared H100.", "rev-vdW-DF2 relaxation of a slab, 6 runs (64 to 78 atoms): 78 to 2,296 s each on 16 vCPUs (AMD EPYC, Intel Xeon).", "rev-vdW-DF2 single point on a slab, with a search for lower electronic states, 3 runs (64 to 78 atoms): 57 to 460 s each on 16 vCPUs (AMD EPYC, Intel Xeon).", "r²SCAN+rVV10 single point on a slab, with a search for lower electronic states, 2 runs (64 to 78 atoms): 232 to 458 s each on 16 vCPUs (Intel Xeon).", "optB88-vdW single point on a slab, with a search for lower electronic states, 2 runs (64 to 78 atoms): 48 to 163 s each on 16 vCPUs (AMD EPYC).", "RPBE single point on a slab, with a search for lower electronic states, 2 runs (64 to 78 atoms): 58 to 187 s each on 16 vCPUs (Intel Xeon).", "rev-vdW-DF2 force constants of an adsorbate by finite differences in the DFT code, 3 runs (78 atoms): 1,165 to 2,453 s each on 16 vCPUs (AMD EPYC, Intel Xeon)."]}